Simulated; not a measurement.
{"step": "Rh(EtCp)(CO)2* + O* → Rh(cyclo[C(CHCH3)CHCHCHCH])(CO)2* + OH*", "covered_by": "O*, 12 in the cell, or 7.6 a nm²", "abbreviations": {"EtCp": "ethylcyclopentadienyl, C7H9"}, "face": "Rh(111)", "about": "Part of a network of reactions for the thermal atomic layer deposition of Rh on itself. The slab was cut from the crystal at rev-vdW-DF2's lattice (a = 3.811 Å), and is 6.6 Å thick, with its lowest 50% of atoms held. In rev-vdW-DF2's tests of this slab with Cl, CO and an adatom, a finer k-mesh than the energies' moved an energy of adsorption by up to 0.01 eV (0.6%), a wider cell (where the site was the same) by 0.04 eV (2.1%), and more held layers by 0.06 eV (3.0%), where the percentages are of those energies' mean size. The clean slab has no moment in rev-vdW-DF2, but r²SCAN+rVV10 has a magnetic state that is 3 meV an atom lower, which isn't used.", "method": "Plane-wave PAW DFT in our DFT code. rev-vdW-DF2 made the structures and vibrations, from starts that learned potentials proposed, and r²SCAN+rVV10, optB88-vdW and RPBE are single points on those structures. optB88-vdW is close kin to rev-vdW-DF2, so their agreement shows little. RPBE has no dispersion, so it binds large fragments too weakly, to the slab and to each other. A star marks what is adsorbed. Energies are electronic, with no zero-point energy unless they say so. PET-MAD ran with D3 dispersion. The slab is Rh100, with its lowest 50 atoms held, in a cell of 1.57 nm² by 25 Å, with a dipole correction. Its k-mesh is 2×2 shifted for structures and 3×3 for energies, which are extrapolated from a Gaussian smearing of 0.2 eV. Each energy had a search for lower electronic states. rev-vdW-DF2's also tested for a magnet, and the other methods have spin only where it found one. In a bond or a structure the slab's atoms are marked (s) and the layer's (l), and z is from the slab's highest atom under the layer alone. Atoms count as bonded within 1.22 times the sum of their covalent radii plus 0.1 Å, and hollows of different stacking aren't told apart. Wavenumbers are with the slab held still, so by the reduced mass the stretch of a bond to one of its atoms is too low, by up to about half where that atom is much the lighter. The layer is held still too, so the stretch of a heavy atom's bond to one of its light atoms can be several times too low. The layer's copies are spectators, and whatever the equation names is added to them. Every structure has that same count, which stay whole on the slab but are arranged anew, and its energy is taken against the layer alone, as its own search arranged it, which needn't be the lowest way. What is added can squeeze the spectators into the rest of a small cell, which can cost more than on a wide face at this coverage. Only a metal atom that is added, bare or in a complex, may bond to spectators, and not if one of its ligands is their like. Any other bond to one counts as another species, and so as another step. Whether such a layer would form, or last at a process's temperature, isn't tested here. Each reactant and product is at its lowest found, in a cell of its own with the whole layer. But Rh(EtCp)(CO)2* was sought by landing the free molecule, so a lower form may lie behind a barrier. A path may pass through such a form, and the values still count from the given one.", "the_layer_alone_in_rev-vdW-DF2": {"copies_by_their_bonds": {"O to 3 Rh": 12}}, "search": "The learned potential PET-MAD began 18 scans and 40 guesses with the bonds half made, tried tops in 64 further arrangements of the spectators, and refined the lowest. DFT tried 3 of its lowest paths, and a lower one may exist. Moves between sites, of the spectators too, are taken to be faster than the step.", "known_errors": ["Against 15 barriers of small molecules on Ru, Rh, Ir and NiAl, derived from measurements (three are those of functionals that match molecular beams, one of them RPBE), the mean absolute error was 0.41 eV (46% of the mean size) in rev-vdW-DF2, 0.50 (55%) in r²SCAN+rVV10, 0.35 (39%) in optB88-vdW and 0.16 (18%) in RPBE. On average rev-vdW-DF2 put the 7 from the gas 0.56 eV (77%) too low, the 5 splittings on the surface 0.29 eV (31%) too low and the 3 recombinations 0.28 eV (22%) too high. In rev-vdW-DF2, 29 differences between them of over 0.2 eV (0.87 on average) were 58% off, and 86% had the right sign. So rev-vdW-DF2 missed our pass mark (0.2 eV and 25%, with differences under 50% off and 85% right in sign). RPBE met it. Trends between faces are barely tested. No measured case had a halogen, a precursor or a large ligand, or was on Mo or a silicide.", "In all 26 whole reactions that were checked against tabulated enthalpies (of metal halides, carbonyls and RuO₄), all four methods put the way from the gaseous precursor to the film too far uphill, by a mean 1.6 to 1.9 eV a molecule (47% to 57% of the mean size). Their spread doesn't show this error, and how it's shared among the steps is unknown.", "That check is of clean faces. Among spectators only two values were checked, water's binding among O on Ru and CO's barrier to burning among O on Rh (with 0.44 of a layer, against the measured 0.5), and the mean absolute error was 0.18 eV (20% of the mean size) in rev-vdW-DF2, 0.33 (37%) in r²SCAN+rVV10, 0.18 (21%) in optB88-vdW and 0.27 (30%) in RPBE. These are too few for a pass.", "A lower arrangement may exist. A fragment that is no step's reactant has seldom had such a start.", "Of 161 random states and tops on covered faces, a search twice as long from another seed found one lower by over 0.1 eV for 29 (18%), by 1.12 eV at most, and only a higher one for 25. It found one for 1 of the 2 that had none.", "In 14 random cases with no spin in the narrower cells, VASP's r²SCAN+rVV10 gave the saddles' heights over their two ends within 0.008 eV of this program's on average (1.0% of their mean size), and 0.04 eV at worst."], "outcome": "The top is a saddle that was converged on DFT's forces, with a negative curvature along its mode. DFT relaxations from its two sides gave the structures before and after it. Those could stop at 0.05 eV/Å, so either may be a shelf and no true minimum.", "top_above_the_reactants_eV": {"covered": {"rev-vdW-DF2": 0.69, "r²SCAN+rVV10": 0.76, "optB88-vdW": 0.69, "RPBE": 1.07, "range": "0.38 eV, 47% of their mean size (0.07 eV without RPBE)"}, "clean": {"rev-vdW-DF2": 0.93, "r²SCAN+rVV10": 0.99, "optB88-vdW": 0.96, "RPBE": 1.02}}, "rise_of_the_top_from_the_clean_face_eV": {"rev-vdW-DF2": 1.52, "r²SCAN+rVV10": 1.46, "optB88-vdW": 1.49, "RPBE": 2.0, "range": "0.54 eV, 33% of their mean size (0.06 eV without RPBE)", "signs": "agree"}, "rates": {"about": "By transition-state theory, at kT/h over the highest in free energy of the top and the two sides, with no tunnelling, diffusion or count of equivalent paths. Where two fragments meet, a constant is per site, and is to be multiplied by both coverages. The adsorbate's atoms vibrate harmonically on a rigid slab, with imaginary modes and those under 50 cm⁻¹ raised to that, which understates the entropy of what is loosely bound. They leave out the layer's own vibrations and the entropy of its arrangements. The products apart have no energy here, so no rise to them is counted.", "°C": [200, 300, 400], "forward": {"rev-vdW-DF2_zero_point_change_to_the_top_eV": -0.18, "rev-vdW-DF2_prefactor_over_the_top_at_300_°C_per_s": "1.7e+12", "log10_rate_constant_per_s": {"rev-vdW-DF2": [6.8, 7.8, 8.5], "r²SCAN+rVV10": [6.0, 7.1, 7.9], "optB88-vdW": [6.7, 7.7, 8.5], "RPBE": [2.7, 4.4, 5.6], "range": [4.1, 3.4, 2.9], "range_without_RPBE": [0.8, 0.7, 0.6]}}}, "in_rev-vdW-DF2": {"apart": {"Rh(EtCp)(CO)2*": "Rh to 3 Rh; C to 1 Rh (×2)", "O*": "O to 3 Rh"}, "along_the_path": {"before": {"eV_against_the_top_on_the_structures_mesh": -0.74, "parting_C6–H8_Å": 1.1, "forming_H8–O22_Å": 2.65, "bonded": "Rh to 3 Rh; C to 1 Rh (×2); O to 3 Rh"}, "top": {"eV_against_the_top_on_the_structures_mesh": 0.0, "parting_C6–H8_Å": 1.4, "forming_H8–O22_Å": 1.17, "bonded": "Rh to 3 Rh; C to 1 Rh (×2); O to 3 Rh"}, "after": {"eV_against_the_top_on_the_structures_mesh": -0.13, "parting_C6–H8_Å": 1.88, "forming_H8–O22_Å": 1.0, "bonded": "Rh to 3 Rh; C to 1 Rh (×2); O to 3 Rh"}}, "at_the_top": {"bonds_to_the_slab_Å": {"Rh1–Rh(s)": [2.61, 2.76, 2.82], "C18–Rh(s)": [1.94], "C20–Rh(s)": [1.96], "O22–Rh(s)": [2.03, 2.06, 2.11]}, "own_bonds_Å": {"C2–C6": 1.51, "C6–H8": 1.4, "C6–C9": 1.41, "Rh1–C10": 2.28, "C9–C10": 1.46, "Rh1–C12": 2.2, "C10–C12": 1.41, "Rh1–C14": 2.21, "C12–C14": 1.45, "Rh1–C16": 2.38, "C9–C16": 1.45, "C14–C16": 1.42, "Rh1–C18": 2.11, "C18–O19": 1.17, "Rh1–C20": 2.06, "C20–O21": 1.18, "H8–O22": 1.17}, "bader_charge_e": -0.27, "bader_charges_e": {"Rh1": 0.42, "C2": 0.03, "C6": -0.1, "C9": -0.03, "C10": -0.08, "C12": -0.07, "C14": -0.07, "C16": -0.08, "C18": 0.88, "O19": -1.08, "C20": 0.85, "O21": -1.07, "O22": -0.87}, "work_function_eV": {"the_layer_alone": 6.37, "with_it": 5.13}, "wavenumbers_cm-1": "1097i 56 63 71 78 97 118 136 137 144 183 219 234 243 252 264 322 340 354 374 381 412 426 446 455 456 499 562 584 631 651 789 815 833 840 890 906 932 981 1013 1024 1037 1048 1061 1086 1168 1187 1256 1305 1339 1364 1367 1410 1429 1437 1522 1831 1841 2930 2990 3011 3029 3133 3138 3153 3161", "to_the_nearest_spectators_Å": ["H17–O(l) 2.38", "H17–O(l) 2.69", "H4–O(l) 2.71"], "structure_Å": "Rh1 0.00 0.00 2.16; C2 -4.46 -0.84 3.61; H3 -4.62 -1.30 4.60; H4 -4.25 -1.66 2.90; H5 -5.41 -0.37 3.30; C6 -3.34 0.17 3.66; H7 -3.56 1.11 4.20; H8 -3.43 0.66 2.35; C9 -2.00 -0.24 3.71; C10 -0.86 0.53 4.20; H11 -0.92 1.56 4.53; C12 0.26 -0.31 4.32; H13 1.22 -0.06 4.76; C14 -0.09 -1.58 3.71; H15 0.56 -2.45 3.60; C16 -1.44 -1.51 3.29; H17 -1.99 -2.33 2.83; C18 2.00 -0.63 1.93; O19 2.76 -0.89 2.77; C20 0.54 1.98 2.00; O21 0.76 2.79 2.82; O22 -3.60 0.85 1.21; Rh(s) 1.72 -0.59 0.01; Rh(s) 0.41 1.73 0.06; Rh(s) -0.94 -0.60 -0.21; Rh(s) -3.59 -0.61 -0.20; Rh(s) -5.01 1.76 -0.06; Rh(s) -2.25 1.72 -0.09; O(l) -0.97 -3.68 1.15; O(l) -3.65 -3.61 1.15; O(l) -6.34 -2.14 1.24"}}, "notes": ["Some of the clean face's values are from a cell of another width."], "doubts": ["Some of these results are doubtful; see the notes after them."], "notes_on_the_results": {"doubts": ["On PET-MAD 13 of 112 starts of Rh(EtCp)(CO)2* on the clean face broke up, so it may split as it lands. Its state is only the lowest that stayed whole."]}, "run_times": ["a search for a fragment's layers with the learned potential PET-MAD (133 atoms): 1,316 s on 16 vCPUs (AMD EPYC).", "anneals by molecular dynamics, and relaxations with a learned potential, and not DFT (112 atoms): 91 s on one shared H100.", "relaxations with a learned potential, and not DFT (112 atoms): 1 s on one shared H100.", "rev-vdW-DF2 relaxation of a slab in our DFT code, 5 runs (112 atoms): 83 to 252 s each on 16 vCPUs (AMD EPYC, Intel Xeon).", "rev-vdW-DF2 single point on a slab in our DFT code, with a search for lower electronic states, 4 runs (112 to 134 atoms): 50 to 1,155 s each on 16 vCPUs (AMD EPYC).", "a search for a fragment's poses with the learned potential PET-MAD (121 atoms): 2,122 s on 16 vCPUs (AMD EPYC).", "a search for a step's saddles with the learned potential PET-MAD, 2 runs (122 to 134 atoms): 2,456 to 3,326 s each on 16 vCPUs (AMD EPYC, Intel Xeon).", "a search for a fragment's poses among spectators with the learned potential PET-MAD (133 atoms): 2,331 s on 16 vCPUs (Intel Xeon).", "rev-vdW-DF2 search for a saddle and its ends in our DFT code, with the learned potential PET-MAD choosing the steps (134 atoms): 3,611 s on 16 vCPUs (Intel Xeon).", "r²SCAN+rVV10 single point on a slab in our DFT code, with a search for lower electronic states, 2 runs (112 to 134 atoms): 305 to 507 s each on 16 vCPUs (AMD EPYC).", "optB88-vdW single point on a slab in our DFT code, with a search for lower electronic states, 2 runs (112 to 134 atoms): 109 to 211 s each on 16 vCPUs (AMD EPYC, Intel Xeon).", "RPBE single point on a slab in our DFT code, with a search for lower electronic states, 2 runs (112 to 134 atoms): 99 to 122 s each on 16 vCPUs (AMD EPYC, Intel Xeon).", "rev-vdW-DF2 force constants of an adsorbate by finite differences in our DFT code, 4 runs (134 atoms): 1,416 to 3,175 s each on 16 vCPUs (AMD EPYC, Intel Xeon)."]}